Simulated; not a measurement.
{"formula": "BaNH", "space_group": "Cmcm", "property": "refractive index and optical absorption", "method": {"name": "r²SCAN by independent particles, moved to HSE06's gap, without excitons, local fields, phonons or spin–orbit coupling", "program": "dft", "known_error": "In our tests on 54 crystals with direct gaps over 1.2 eV, it missed the refractive index measured below the gap by 3% on average, while Abbe numbers were about a quarter too high, and absorption near the edge was often only half the measured."}, "notes": ["The onsets share the error of HSE06's gap. In our tests on 150 semiconductors to which it gave 1 to 4 eV, HSE06 missed the measured gap by 0.3 eV on average, and was up to about 1 eV too narrow in ionic ones.", "The remaining notes are on the crystal's structure and ground state.", "The gap in r²SCAN is typically 20 to 30% too narrow, by our tests."], "values": {"refractive_index_at_long_wavelengths": 2.03, "electronic_permittivity": 4.12, "refractive_index_at_589_nm": 2.13, "refractive_index_at_589_nm_by_polarisation": {"along a": 2.15, "along b": 2.15, "along c": 2.1}, "birefringence_at_long_wavelengths": 0.052, "birefringence_at_589_nm": 0.048, "abbe_number": null, "onset_of_direct_absorption_at_1_per_μm_eV": 2.74, "onset_above_band_gap_eV": 0.37, "onset_of_direct_absorption_at_10_per_μm_eV": 3.59, "direct_absorption_at_589_nm_per_μm": 0, "efficiency_of_an_ideal_solar_cell_0.5_μm_thick_by_direct_absorption_percent": 7.2}, "structure": {"cell": {"a": 5.613, "b": 6.575, "c": 5.922}, "sites": [["Ba", "4c", 0, 0.1957, 0.25], ["N", "4c", 0, 0.8095, 0.25], ["H", "4c", 0, 0.6517, 0.25]], "relaxed_in": "r²SCAN", "starting_structure": "a calculated one from the Alexandria database"}, "ground_state": {"method": "r²SCAN", "program": "dft", "energy_above_hull_meV_per_atom": 0, "magnetic_order": "none"}, "notes_on_the_results": {"notes": ["Every transition is moved up by 0.73 eV, which makes the least direct gap 2.59 eV, as in HSE06. The band gap in HSE06 is 2.37 eV, and without phonons nothing is absorbed between the two.", "The transition across r²SCAN's least direct gap, at Γ, is forbidden or nearly so: its Kane energy 2|p|²/m is under 0.01 eV. The first transition at that point whose mean Kane energy is 1 eV or more lies 0.80 eV higher.", "Some polarisation reaches 1 per μm at 2.67 eV, and at 2.82 eV all of them do, a spread of 0.15 eV. By axis, it is first reached at 2.82 eV along a, 2.82 eV along b and 2.67 eV along c.", "Up to 10 eV, the mean ε₂, smoothed by 0.1 eV, has peaks of 3.3 at 5.1 eV, 5.5 at 7.6 eV and 4.3 at 9.1 eV.", "The mean index rises by 0.1125 from 656 to 486 nm, for an Abbe number of 10.1, which doesn't count, since the crystal absorbs at or near those wavelengths.", "Sunlight (AM1.5G) offers 7.9 mA/cm² above the band gap of 2.37 eV, of which a film 500 nm thick on a mirror, with no reflection at its front, absorbs 3.8 by direct transitions. With only the radiative loss of a perfect absorber with that gap, a film's efficiency would be 7.2%."]}, "run_times": {"this_property": ["HSE06 single point with band energies (6 atoms, 108 k-points, bands at 4 k-points): 7 s on 16 vCPUs (Intel Xeon).", "r²SCAN single point with independent-particle optics (6 atoms, 150 k-points, 75-point k-mesh for the optics, 49 bands, k·p interpolation between the k-points): 26 s on 4 vCPUs (Intel Xeon).", "r²SCAN single point with independent-particle optics (6 atoms, 150 k-points, 1 k-point for the optics, 21 empty bands): 9 s on 4 vCPUs (Intel Xeon).", "Together these used 4.2 vCPU-minutes."]}}